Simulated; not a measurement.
{"formula": "Cu2BeSiTe4", "space_group": "I-42m", "property": "point defect", "of": {"defect": "P on Si's site"}, "method": {"name": "HSE06 supercell at one k-point, with the atoms held where r²SCAN+rVV10 left them after a search in PBEsol, and corrected for its size", "program": "VASP 6.6.1, with our DFT code for the band gap and the permittivities, our DFT code for the step to the valence-band top, and pydefect 0.10.1 for the correction", "known_error": "Twenty donors' levels were 0.13 eV from measured ones on average, but the eight deeper than 0.1 eV were 0.3 off and the worst 1.2. Any check of this hybrid's levels against measurement, here or in the notes, used r²SCAN's step from the supercell's highest filled level to the valence-band top. None was repeated with the hybrid's own step, which is used here. That step is calculated in our DFT code, and is taken to be the same in VASP."}, "notes": ["Charges from +1 to −1 were calculated, in a supercell of 48 atoms whose images lie 10.9 Å apart. There, at one mean-value k-point, away from Γ, VASP relaxed nine defect structures with PBEsol, and then, with r²SCAN+rVV10, the best at each charge that the defect held. A relaxation stops, often at its first step in the second functional, once it is predicted to gain under 4 meV more in the first or 8 meV in the second, and that gain is counted. One that runs out of steps may have up to 50 meV left. The size correction (after Kumagai and Oba) uses a static permittivity of 11.9 to 12.0 by axis.", "Only the nearest neighbours are listed, so longer bonds may be left out.", "The remaining notes are on the crystal's structure and ground state.", "The ground state's two gaps alone don't show whether spin–orbit coupling has inverted the bands.", "r²SCAN+rVV10 puts Cu's and Ag's filled d levels too high, so such a compound's gap is typically 0.6 to 1.1 eV too narrow, and can close.", "With spin–orbit coupling a gap in r²SCAN+rVV10 is usually too narrow, unless the bands are inverted, so it needn't be nearer the real one than the gap without."], "caution": "Some of these results are doubtful; see the notes after them.", "structure": {"cell": {"a": 5.786, "c": 11.838}, "sites": [["Cu", "4d", 0, 0.5, 0.25], ["Be", "2a", 0, 0, 0], ["Si", "2b", 0, 0, 0.5], ["Te", "8i", 0.244, 0.244, 0.1245]], "relaxed_in": "r²SCAN+rVV10", "starting_structure": "a calculated one, made by putting other elements into a structure from the Materials Project or the Crystallography Open Database and relaxing it with the learned potential PET-OMat"}, "values": {"host_band_gap_eV": 0.82, "stable_charges": [1, 0, -1], "transition_levels": [{"charges": "+1/0", "above_valence_band_eV": 0.09, "below_conduction_band_eV": 0.72}, {"charges": "0/-1", "above_valence_band_eV": 0.47, "below_conduction_band_eV": 0.35}]}, "ground_state": {"method": "r²SCAN+rVV10", "program": "our DFT code", "energy_above_hull_meV_per_atom": 33, "magnetic_order": "none"}, "notes_on_the_results": {"notes": ["VASP then ran HSE06 on three of the defect's structures and on the perfect cell, with the atoms held. Those are the states that were stable in r²SCAN or might become so, and the hybrid hasn't tested any other charge. The valence-band top is the perfect cell's highest level, moved by HSE06's own step from its k-point to the true top, and the gap of 0.8 eV is HSE06's by our DFT code. These values leave out spin–orbit coupling, which narrows the ground state's gap by 0.16 eV. The step from the perfect cell's highest filled level to the valence-band top is 0.40 eV, by two HSE06 runs in our DFT code on r²SCAN+rVV10's structures: the perfect supercell at its one k-point, and the crystal's own cell on a k-mesh. Having only one k-point shifts that level, usually downwards through the exact exchange, and counting the step from it cancels that error.", "As the Fermi level rises through the gap, the defect's charge goes from +1 to 0, then −1. (+1/0) lies 0.09 eV above the valence-band top and 0.72 eV below the conduction-band bottom. (0/−1) lies 0.47 eV above the valence-band top and 0.35 eV below the conduction-band bottom.", "Counting from the valence-band top, the study from r²SCAN+rVV10's energies, in the same gap, has (+1/0) at 0.17 eV; (0/−1) at 0.56 eV.", "At a charge of +1, it has 4 Te at 2.56 to 2.59 Å, where Si had 4 Te at 2.56 Å. At a charge of 0, with one unpaired electron and 70% of the atoms' spin on four Te and one P, it has 4 Te at 2.62 Å, where Si had 4 Te at 2.56 Å. At a charge of −1, it has 4 Te at 2.65 to 2.73 Å, where Si had 4 Te at 2.56 Å.", "Not every starting structure settled in the search for a distortion that traps an electron at a charge of +1, so a lower state at a charge of 0 may have been missed.", "The level (+1/0) lies so near the valence-band top that the charge +1 may not be stable."]}, "run_times": {"this_property": ["Our DFT code, r²SCAN single point, 2 runs (8 atoms): 6 s (75 k-points) and 17 s (200 k-points) on 4 vCPUs.", "Our DFT code, r²SCAN single point with band energies, 3 runs (8 atoms): from 8 s (5×5×5 k-mesh, bands at 4 k-points) to 18 s (147 k-points, bands at 71 k-points) on 4 vCPUs, summing to 35 s.", "Our DFT code, HSE06 single point with band energies (8 atoms, 75 k-points, bands at 3 k-points): 89 s on 16 vCPUs (AMD EPYC).", "Our DFT code, HSE06 single point (8 atoms, 75 k-points): 22 s on 16 vCPUs (AMD EPYC).", "Our DFT code, r²SCAN DFPT Γ-point phonons, permittivity and Born charges with their ground state (8 atoms, 200 k-points, further k-points of its own for the field's response): 2.7 min on 4 vCPUs (AMD EPYC 9R45).", "pydefect, finite-size charge corrections, 13 runs: 2 to 3 s each on 4 vCPUs, summing to 27 s.", "Our DFT code, HSE06 single point of the perfect supercell for the step to the valence-band top (48 atoms, 1 k-point): 11 s on 16 vCPUs (Intel Xeon).", "Our DFT code, HSE06 single point with band edges for the step to the valence-band top (8 atoms, 125 k-points): 18 s on 16 vCPUs (Intel Xeon).", "Its runs, timed or not, include those on the perfect crystal, and the semilocal search for the defect's structures."]}}